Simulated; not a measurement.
{"formula": "Mg3ZnSn3", "space_group": "Cmmm", "property": "Mössbauer parameters", "of": {"nucleus": "119Sn"}, "method": {"name": "r²SCAN", "program": "dft", "known_error": "In our tests its isomer shifts missed 27 measured ones by 0.12 mm/s on average, and its splittings were typically a quarter off, and too large for tin(II)."}, "notes": ["The parameters are for atoms at rest. Velocities are for the γ ray of 23.87 keV. The splitting has the sign of eQVzz, for the excited level's tabulated quadrupole moment Q of −132 mb (Stone, IAEA, INDC(NDS)-0833, 2021). A site's number counts its element's sites in the structure's order.", "The isomer shift is against CaSnO₃ or SnO₂, from the density at the nucleus by a straight line that is fitted to the measured shifts of 27 sites. How well it ranks similar crystals hasn't been tested.", "Spin–orbit coupling is left out, which can move the gradients at and beside Sn. In our tests it moved some heavy elements' by next to nothing, and Bi's in Bi₂Se₃ by over half.", "The remaining notes are on the crystal's structure and ground state.", "r²SCAN puts grey tin, the reference for Sn, about 0.1 eV per atom too far below white tin, the metal (against the real difference in Mehl et al., arXiv:2010.07168). So a metal's formation energy can be about 0.1 eV too high for each Sn atom, as our fit to measured intermetallics also finds, with a wide scatter. That changes its energy above the hull only where elemental Sn is a competing phase."], "caution": "Some of these results are doubtful; see the notes after them.", "structure": {"cell": {"a": 8.794, "b": 9, "c": 8.261}, "sites": [["Mg", "4k", 0, 0, 0.2156], ["Mg", "8m", 0.25, 0.25, 0.2347], ["Zn", "4i", 0, 0.2593, 0], ["Sn", "4g", 0.2896, 0, 0], ["Sn", "4h", 0.258, 0, 0.5], ["Sn", "4j", 0, 0.249, 0.5]], "relaxed_in": "r²SCAN", "starting_structure": "a calculated one from the Alexandria database"}, "values": {"sites": {"Sn1": {"isomer_shift_mm_per_s": 2.24, "quadrupole_splitting_mm_per_s": -0.77, "Vzz_1e21_V_per_m2": 8.69, "asymmetry": 0.68, "Vzz_axis": "along a"}, "Sn2": {"isomer_shift_mm_per_s": 2.45, "quadrupole_splitting_mm_per_s": 0.78, "Vzz_1e21_V_per_m2": -8.94, "asymmetry": 0.54, "Vzz_axis": "along c"}, "Sn3": {"isomer_shift_mm_per_s": 2.4, "quadrupole_splitting_mm_per_s": null}}, "mean_isomer_shift_mm_per_s": 2.36}, "ground_state": {"method": "r²SCAN", "program": "dft", "energy_above_hull_meV_per_atom": 151, "magnetic_order": "none"}, "notes_on_the_results": {"notes": ["At Sn2, a coarser mesh of k-points changes the quadrupole splitting by 0.17 mm/s.", "At Sn3 the quadrupole splitting comes out as 0.54 mm/s in size. That isn't given as a value, since a coarser mesh of k-points changes it by 0.13 mm/s.", "By Löwdin's projections, Sn1's valence shell holds 1.80 s and 3.76 p electrons, of which the p orbital along the axis of Vzz holds 1.18 electrons, and the two across it 1.29 each on average; Sn2's valence shell holds 1.69 s and 3.09 p electrons, of which the p orbital along the axis of Vzz holds 1.24 electrons, and the two across it 0.93 each on average. These counts move charge from anions to cations, so they compare only between sites with like neighbours, and to about 0.03 electron. In our tests such counts followed large changes of a gradient, but not always those of about 10%. In a few test crystals an s electron was worth about +3.6 mm/s of shift, and a p electron −0.4."]}, "run_times": {"this_property": ["r²SCAN single point with electric field gradients, 2 runs (14 atoms): 6 s (256 k-points) and 11 s (576 k-points) on 16 vCPUs (AMD EPYC).", "r²SCAN single point (14 atoms, 256 k-points): 9 s on 16 vCPUs (AMD EPYC).", "Together these used 6.9 vCPU-minutes."]}}